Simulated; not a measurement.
{"formula": "NbV6W2", "space_group": "P-1", "property": "Bader charges", "method": {"name": "r²SCAN, with Bader's analysis of the density", "program": "our DFT code", "known_error": "In our tests on over 100 crystals, our DFT code's and VASP's mean charges of an element differed by 0.01 e in the median, and by about 0.3 e at most, in perchlorates, where our DFT code's match a calculation with all the electrons."}, "notes": ["Sites are numbered by element in the order of the structure's list, and are given only where an element's atoms differ by 0.05 e or more.", "A Bader charge is not an oxidation state: in a salt it's usually smaller, and in an alloy it also counts how the atoms share the space.", "Our own script averages the atoms' charges, and gives any maximum of the density on a bond between two like atoms of a non-metal or metalloid to those atoms.", "Electrons between the atoms, as in an electride, count as an atom's unless the density has a maximum there.", "The values leave out spin–orbit coupling.", "The remaining notes are on the crystal's structure and ground state.", "r²SCAN can give a metal moments that are too large, or that the real one lacks, and can choose the wrong order."], "values": {"mean_charges_e": {"Nb": -0.27, "V": 0.34, "W": -0.89}, "charges_of_unlike_sites_e": {"V1": 0.23, "V2": 0.42, "V3": 0.37}, "mean_basin_volumes_Å3": {"Nb": 17.8, "V": 12.4, "W": 19.2}}, "structure": {"cell": {"a": 2.721, "b": 6.639, "c": 7.441, "alpha": 79.64, "beta": 89.95, "gamma": 82.2}, "sites": [["Nb", "1a", 0, 0, 0], ["V", "2i", 0.2141, 0.3414, 0.1103], ["V", "2i", 0.3254, 0.0017, 0.6634], ["V", "2i", 0.4463, 0.6615, 0.2232], ["W", "2i", 0.1073, 0.6698, 0.5574]], "relaxed_in": "r²SCAN", "starting_structure": "a calculated one from the Alexandria database"}, "ground_state": {"method": "r²SCAN", "program": "our DFT code", "energy_above_hull_meV_per_atom": 64, "magnetic_order": "antiferromagnetic"}, "run_times": {"this_property": ["Our DFT code, r²SCAN single point with Bader charges (18 atoms, 400 k-points, spin-polarised): 5.7 min on 16 vCPUs (Intel Xeon)."]}}